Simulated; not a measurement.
{"formula": "CaAgInF6", "space_group": "P4_2nm", "property": "infrared spectrum", "method": {"name": "r²SCAN, from the harmonic vibrations at Γ and the Born charges", "program": "dft", "known_error": "In our tests of r²SCAN on 200 measured infrared and Raman lines of 41 crystals, half of the frequencies were within 1.6% and nine in ten within 7%, soft ones worst, but no intensity was compared with a measurement."}, "notes": ["By symmetry, the optical modes are 3B1 + 9B2, seen in Raman spectra alone; 8A1 + 14E, seen in both Raman and infrared spectra; and 3A2, seen in neither.", "Only a few kinds of bond are examined in naming a mode's motion, so it may also stretch others.", "The lines are at their harmonic, transverse frequencies. Stability away from Γ wasn't calculated. Intensities are areas, averaged over directions and for a mole of the formula as it's written. A relative one has the largest as 100, and is null where symmetry forbids the line. Brackets give the direction of the field that is absorbed. Only the main shares of the kinetic energy are given.", "The remaining notes are on the crystal's structure and ground state.", "r²SCAN puts Cu's and Ag's filled d levels too high, so such a compound's gap is typically 1 to 2 eV too narrow, and can close."], "caution": "Some of these results are doubtful; see the notes after them.", "structure": {"cell": {"a": 5.205, "c": 10.516}, "sites": [["Ag", "2a", 0, 0, 0], ["Ca", "2a", 0, 0, 0.3303], ["In", "2a", 0, 0, 0.6659], ["F", "4c", 0.1777, 0.1777, 0.51], ["F", "4c", 0.1974, 0.1974, 0.8078], ["F", "4c", 0.2182, 0.2182, 0.179]], "relaxed_in": "r²SCAN", "starting_structure": "a calculated one from the Alexandria database"}, "values": {"infrared_active_lines": 22, "strongest_line_cm-1": 445, "its_intensity_km_per_mol": 379, "total_intensity_km_per_mol": 2053, "highest_polar_longitudinal_frequency_cm-1": 522, "lines": [{"frequency_cm-1": 15, "symmetry": "B1", "relative_intensity": null, "raman_active": true, "kinetic_energy": "F 100%", "motion": "turns InF₆ groups"}, {"frequency_cm-1": 38, "symmetry": "E (⊥ c)", "relative_intensity": 0, "raman_active": true, "kinetic_energy": "Ag 77%"}, {"frequency_cm-1": 51, "symmetry": "E (⊥ c)", "relative_intensity": 0, "raman_active": true, "kinetic_energy": "In 42%, F 37%, Ca 17%", "motion": "shifts InF₆ groups"}, {"frequency_cm-1": 51, "symmetry": "A2", "relative_intensity": null, "raman_active": false, "kinetic_energy": "F 100%", "motion": "turns InF₆ groups"}, {"frequency_cm-1": 73, "symmetry": "B2", "relative_intensity": null, "raman_active": true, "kinetic_energy": "Ag 71%"}, {"frequency_cm-1": 93, "symmetry": "E (⊥ c)", "relative_intensity": 21, "raman_active": true, "kinetic_energy": "Ag 57%, F 32%"}, {"frequency_cm-1": 107, "symmetry": "A2", "relative_intensity": null, "raman_active": false, "kinetic_energy": "F 100%", "motion": "bends InF₆ groups"}, {"frequency_cm-1": 111, "symmetry": "E (⊥ c)", "relative_intensity": 4, "raman_active": true, "kinetic_energy": "F 82%", "motion": "turns InF₆ groups"}, {"frequency_cm-1": 121, "symmetry": "A1 (∥ c)", "relative_intensity": 4, "raman_active": true, "kinetic_energy": "Ag 70%, In 15%"}, {"frequency_cm-1": 129, "symmetry": "B1", "relative_intensity": null, "raman_active": true, "kinetic_energy": "F 100%", "motion": "bends InF₆ groups"}, {"frequency_cm-1": 132, "symmetry": "B2", "relative_intensity": null, "raman_active": true, "kinetic_energy": "In 58%, F 24%, Ag 18%", "motion": "shifts InF₆ groups"}, {"frequency_cm-1": 139, "symmetry": "E (⊥ c)", "relative_intensity": 2, "raman_active": true, "kinetic_energy": "F 84%", "motion": "bends InF₆ groups"}, {"frequency_cm-1": 155, "symmetry": "E (⊥ c)", "relative_intensity": 40, "raman_active": true, "kinetic_energy": "F 55%, In 18%", "motion": "bends InF₆ groups"}, {"frequency_cm-1": 177, "symmetry": "E (⊥ c)", "relative_intensity": 0, "raman_active": true, "kinetic_energy": "F 70%"}, {"frequency_cm-1": 190, "symmetry": "B2", "relative_intensity": null, "raman_active": true, "kinetic_energy": "F 47%, Ca 45%"}, {"frequency_cm-1": 197, "symmetry": "E (⊥ c)", "relative_intensity": 7, "raman_active": true, "kinetic_energy": "F 56%, In 27%", "motion": "bends InF₆ groups"}, {"frequency_cm-1": 205, "symmetry": "B1", "relative_intensity": null, "raman_active": true, "kinetic_energy": "F 100%", "motion": "bends InF₆ groups"}, {"frequency_cm-1": 212, "symmetry": "A2", "relative_intensity": null, "raman_active": false, "kinetic_energy": "F 100%", "motion": "bends InF₆ groups"}, {"frequency_cm-1": 226, "symmetry": "A1 (∥ c)", "relative_intensity": 1, "raman_active": true, "kinetic_energy": "F 55%, Ca 23%, In 22%", "motion": "bends InF₆ groups"}, {"frequency_cm-1": 238, "symmetry": "E (⊥ c)", "relative_intensity": 1, "raman_active": true, "kinetic_energy": "F 75%, Ca 16%"}, {"frequency_cm-1": 254, "symmetry": "A1 (∥ c)", "relative_intensity": 76, "raman_active": true, "kinetic_energy": "F 83%", "motion": "bends InF₆ groups"}, {"frequency_cm-1": 258, "symmetry": "B2", "relative_intensity": null, "raman_active": true, "kinetic_energy": "F 86%", "motion": "bends InF₆ groups"}, {"frequency_cm-1": 269, "symmetry": "E (⊥ c)", "relative_intensity": 48, "raman_active": true, "kinetic_energy": "Ca 50%, F 43%"}, {"frequency_cm-1": 277, "symmetry": "A1 (∥ c)", "relative_intensity": 12, "raman_active": true, "kinetic_energy": "F 52%, Ca 40%"}, {"frequency_cm-1": 282, "symmetry": "E (⊥ c)", "relative_intensity": 24, "raman_active": true, "kinetic_energy": "F 62%, Ca 33%"}, {"frequency_cm-1": 310, "symmetry": "B2", "relative_intensity": null, "raman_active": true, "kinetic_energy": "F 88%", "motion": "bends InF₆ groups"}, {"frequency_cm-1": 329, "symmetry": "A1 (∥ c)", "relative_intensity": 53, "raman_active": true, "kinetic_energy": "F 84%", "motion": "bends InF₆ groups"}, {"frequency_cm-1": 363, "symmetry": "E (⊥ c)", "relative_intensity": 4, "raman_active": true, "kinetic_energy": "F 91%", "motion": "stretches In–F antisymmetrically"}, {"frequency_cm-1": 379, "symmetry": "A1 (∥ c)", "relative_intensity": 2, "raman_active": true, "kinetic_energy": "F 99%", "motion": "stretches In–F antisymmetrically"}, {"frequency_cm-1": 381, "symmetry": "B2", "relative_intensity": null, "raman_active": true, "kinetic_energy": "F 83%, Ca 17%"}, {"frequency_cm-1": 388, "symmetry": "B2", "relative_intensity": null, "raman_active": true, "kinetic_energy": "F 86%"}, {"frequency_cm-1": 431, "symmetry": "E (⊥ c)", "relative_intensity": 100, "raman_active": true, "kinetic_energy": "F 85%", "motion": "stretches In–F antisymmetrically"}, {"frequency_cm-1": 445, "symmetry": "E (⊥ c)", "relative_intensity": 100, "raman_active": true, "kinetic_energy": "F 85%", "motion": "stretches In–F antisymmetrically"}, {"frequency_cm-1": 448, "symmetry": "A1 (∥ c)", "relative_intensity": 36, "raman_active": true, "kinetic_energy": "F 88%", "motion": "stretches In–F antisymmetrically"}, {"frequency_cm-1": 478, "symmetry": "B2", "relative_intensity": null, "raman_active": true, "kinetic_energy": "F 85%, In 15%", "motion": "stretches In–F antisymmetrically"}, {"frequency_cm-1": 508, "symmetry": "A1 (∥ c)", "relative_intensity": 6, "raman_active": true, "kinetic_energy": "F 99%", "motion": "stretches In–F symmetrically"}, {"frequency_cm-1": 527, "symmetry": "B2", "relative_intensity": null, "raman_active": true, "kinetic_energy": "F 90%", "motion": "stretches In–F"}]}, "ground_state": {"method": "r²SCAN", "program": "dft", "energy_above_hull_meV_per_atom": 37, "magnetic_order": "none"}, "notes_on_the_results": {"notes": ["The second strongest line, at 431 cm⁻¹, is 100% as strong as the strongest, so a small error could make them change places.", "The Born charges, as means over directions and each element's atoms, are 1.32 for Ag, 2.42 for Ca, 3.13 for In and −1.14 for F. A line's dipole needn't follow from the mean Born charges, since their principal values run from −1.67 to −0.70 for F.", "The lowest vibration at Γ, at 15 cm⁻¹, is too near zero to tell whether the crystal would distort."]}, "run_times": {"this_property": ["r²SCAN DFPT Γ-point phonons, permittivity and Born charges with their ground state (18 atoms, 75 k-points, further k-points of its own for the field's response): 1.8 min on 16 vCPUs (AMD EPYC)."]}}